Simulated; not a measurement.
{"formula": "BaCa(SeO4)2", "space_group": "R-3", "property": "spin–orbit splittings at the band edges", "method": {"name": "r²SCAN with spin–orbit coupling", "program": "dft", "known_error": "In our tests on 11 semiconductors with no atom heavier than tellurium, r²SCAN's split-off energies were typically 5% under the measured ones (in Carrier and Wei, arXiv:cond-mat/0403409), while its gaps are usually too narrow, and its spin splittings have had only one test against measurement (Sakano et al., arXiv:1205.3005)."}, "notes": ["The bands, and so the gap, were made self-consistent with spin–orbit coupling, with no atom moved.", "The crystal has an inversion, which with time reversal keeps every level twofold, so no band's spins are split.", "The remaining notes are on the crystal's structure and ground state.", "The gap in r²SCAN is typically 20 to 30% too narrow, by our tests."], "structure": {"cell": {"a": 5.222, "c": 22.931}, "sites": [["Ba", "3a", 0, 0, 0], ["Ca", "3b", 0, 0, 0.5], ["Se", "6c", 0, 0, 0.2502], ["O", "6c", 0, 0, 0.3221], ["O", "18f", 0.0164, 0.3083, 0.7716]], "relaxed_in": "r²SCAN", "starting_structure": "a calculated one from the Alexandria database"}, "values": {"r²SCAN_gap_without_the_coupling_eV": 4.8, "r²SCAN_gap_with_the_coupling_eV": 4.79, "valence_top_at": "Γ", "conduction_bottom_at": "Γ", "valence_spin_splitting_meV": 0, "valence_spin_splitting_coefficient_α_eV_Å": 0, "conduction_spin_splitting_meV": 0, "conduction_spin_splitting_coefficient_α_eV_Å": 0}, "ground_state": {"method": "r²SCAN", "program": "dft", "energy_above_hull_meV_per_atom": 36, "magnetic_order": "none"}, "notes_on_the_results": {"notes": ["Without the coupling, neither edge is a threefold level that lies clear of the other bands, so no split-off energy is given."]}, "run_times": {"this_property": ["r²SCAN+SOC single point with band energies (12 atoms, 49 k-points, with a search for the band edges over many further k-points): 10 s on 16 vCPUs (AMD EPYC)."]}}